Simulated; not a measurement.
{"formula": "CsAgIrF6", "space_group": "C2", "property": "band gap", "method": {"name": "HSE06, without phonons or spin–orbit coupling", "program": "The DFT code (and the DFT code for the ground state's spin–orbit coupling)", "known_error": "In our one test on a magnet of a 4d or 5d metal HSE06's gap was about 2 eV wider than the measured one, and in 44 magnetic insulators of 3d metals it missed by 0.7 eV on average."}, "notes": ["The least direct gap is taken within one spin.", "HSE06's band edges were sought on its k-mesh, at points where the ground state's bands lie at or near their edges, and where its own levels pointed to a narrower gap. So a place that symmetry doesn't fix is usually taken from those bands, and is only rough.", "Spin–orbit coupling, which is left out, may change this gap.", "An atomic sphere holds only a third to three quarters of a 4d or 5d ion's spin.", "Coordinates of k are in the reciprocal axes of the conventional cell.", "The remaining notes are on the crystal's structure and ground state.", "The magnetic orders were compared without spin–orbit coupling, which is strong on Ir, and can change which is lowest.", "r²SCAN can choose the wrong magnetic order, or give one to a crystal that really has none."], "caution": "The crystal's structure or ground state is in some doubt; see the notes after the results.", "values": {"band_gap_eV": 2.15, "gap_type": "indirect, but nearly direct", "valence_top_at": "near k = (0.57, 0, −0.33)", "conduction_bottom_at": "Γ", "least_direct_gap_eV": 2.17, "least_direct_gap_at": "near k = (0.51, 0.04, −0.47)", "band_gap_with_spin_orbit_eV": null, "sizes_of_the_largest_moments_within_atomic_spheres_μB": {"Ir": 0.54}}, "structure": {"cell": {"a": 6.24, "b": 10.065, "c": 6.066, "beta": 91.22}, "sites": [["Cs", "2a", 0, 0, 0], ["Ag", "2b", 0, 0.6871, 0.5], ["Ir", "2b", 0, 0.3371, 0.5], ["F", "4c", 0.1365, 0.4765, 0.6705], ["F", "4c", 0.1464, 0.2037, 0.6745], ["F", "4c", 0.2461, 0.8328, 0.6916]], "relaxed_in": "r²SCAN", "starting_structure": "a calculated one from the Alexandria database"}, "ground_state": {"method": "r²SCAN", "program": "The DFT code, and the DFT code for spin–orbit coupling, in r²SCAN's locally collinear form", "energy_above_hull_meV_per_atom": 26, "band_gap_eV": 0.56, "band_gap_with_spin_orbit_eV": 0.72, "magnetic_order": "ferromagnetic", "kind_of_order_is_decided_in_this_method": false}, "notes_on_the_results": {"notes": ["Both edges belong to the minority spin.", "HSE06 with spin–orbit coupling isn't set up here for magnets. The change that the coupling makes in r²SCAN would leave a gap of 2.31 eV, but what it does to this partly filled shell there needn't hold in HSE06.", "The remaining notes are on the crystal's structure and ground state.", "The crystal's relaxation began in space group P312 with 9 atoms in the primitive cell, and didn't keep that symmetry.", "The magnetic order is undecided, since the lowest states are too close to rank with confidence.", "Spin–orbit coupling takes the ground state's largest spin moment from 0.51 to 0.04 μB.", "The two runs' gaps are 0.75 eV with the coupling and 0.59 eV without it, and the gap that is given adds that change to the ground state's own. The spins' common axis was held where it started, and another may be lower in energy.", "With spin–orbit coupling, Ir's spin density can point many ways within each atom, and r²SCAN has no unique form for that. The run with it takes the locally collinear form, which follows the spin's direction at each point. The gap and Ir's spin can depend strongly on that choice, and on the code. The projected form, which is the DFT code's default and takes only the spin along one axis, tends to give narrower gaps, and the multicollinear form wider ones. None is known to be the most accurate."]}, "run_times": {"this_property": ["HSE06 single point with band energies (9 atoms, 36 k-points, bands at 5 k-points, spin-polarised): 45 s on 16 vCPUs (Intel Xeon)."]}}